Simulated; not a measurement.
{"property": "adsorption energy", "adsorbate": "SiH4", "adsorbate_name": "silane", "adsorbate_formula": "H4Si", "surface": "bare α-Al₂O₃(0001)", "series": ["Adsorption of the hydrides of Si, P, S and Cl on bare α-Al₂O₃(0001), changing the element", "Adsorption of the chlorosilanes on bare α-Al₂O₃(0001), changing the number of Cl", "Adsorption of the methylsilanes on bare α-Al₂O₃(0001), changing the number of methyl groups", "Adsorption of the dimethylaminosilanes on bare α-Al₂O₃(0001), changing the number of amino groups", "Adsorption of SiHx on bare α-Al₂O₃(0001), changing the number of H", "Adsorption of the compounds SiX4 on bare α-Al₂O₃(0001), changing the ligands", "Adsorption of the compounds MH4 on bare α-Al₂O₃(0001), changing the central atom M", "Adsorption of SiH4 on bare oxides, changing the oxide", "Adsorption of SiH4 on bare Al₂O₃, changing its form and face", "Adsorption of SiH4 on α-Al₂O₃(0001), changing how the surface is ended"], "definition": "The energy of the slab with one adsorbate, less those of the relaxed clean slab and the free adsorbate, so that a negative one means binding. It has no zero-point, thermal or spin–orbit term.", "method": "Plane-wave PAW DFT, with a dipole correction and Gaussian smearing of 0.01 eV, extrapolated to none. r²SCAN+rVV10 relaxed the slabs at a cutoff of 570 eV with the Γ point. rev-vdW-DF2, RPBE-D3, HSE06-D3 and ωB97M-V are self-consistent single points on those structures, at 510 eV (570 for ωB97M-V). D3 is the dftd3 library's, with zero damping for RPBE and Becke–Johnson damping for HSE06. The free adsorbate is in a box, at Γ. The DFT code's cutoffs are the middle of a smooth edge, and its single points have its search for lower electronic states. The slab's runs have no spin, and that with the adsorbate was tested for a magnetic state.", "slab": "The slab was cut from the bulk crystal, with 4 Al–O₃–Al layers, of which the lowest is held. Its back is bare and relaxed. Its cell has 56 Al and 84 O, and one adsorbate on one side, which is 0.73 per nm².", "search": "The learned potential PET-MAD with D3 and another learned potential proposed poses from 208 starts and 60 further moves. DFT took a few steps in 10 trials, and went on to relax 5. The search was for the whole molecule, and didn't look for its reactions, whose products may lie much lower. Starts were put in contact, so a barrier may lie between the gas and a structure here.", "known_errors": "Against 25 measured energies of small molecules on bare MgO, TiO₂ and ZnO, r²SCAN+rVV10 passed our check. It missed them by 0.12 eV on average (20% of their mean), always binding too strongly, and changes between like cases by 0.08 eV (23%). The other methods' errors in the energies were 9% in rev-vdW-DF2, 17% in RPBE-D3, 24% in HSE06-D3 and 19% in ωB97M-V. None of those adsorbates had Si, so this case counts as unchecked. In 76 adsorptions of molecules on silicon and, less often, its oxide and nitride, mostly weak ones, the mean differences from our values corrected to CCSD(T) were 8% (0.05 eV) for r²SCAN+rVV10, 10% for rev-vdW-DF2, 12% for ωB97M-V, 15% for RPBE-D3 and 17% for HSE06-D3. In 70 random cases, two searches that were at least as thorough as this one differed by over 0.05 eV in five (by up to 1.2 eV, or about 50%), and in a sixth only one of them found a minimum with the molecule whole. So a lower structure is missed in a few per cent or more. In 25 cases, 1.3 to 2 times the area moved the energy by 0.02 eV on average (1%), and 0.19 at most. In 27 cases on nine crystalline faces, a slab half as thick again moved it by 0.01 eV on average (1%) and 0.08 at most, but on rutile TiO₂(110) the thickness moved it by up to 0.3 eV (12%).", "adsorption_energy_eV": {"r²SCAN+rVV10": -0.54, "rev-vdW-DF2": -0.48, "RPBE-D3": -0.49, "HSE06-D3": -0.64, "ωB97M-V": -0.53}, "agreement": "The 5 functionals agree on the sign. They span 0.16 eV, or 30% of r²SCAN+rVV10's value.", "lower_product_from_another_start": {"about": "So in r²SCAN+rVV10 the whole adsorbate is at best metastable. The barrier to this wasn't calculated and may be high, and other products may lie lower.", "binding": "It is split into SiH3 (bonded to the surface's Al and O) and H (bonded to the surface's Al). Within the adsorbate 1 Si–H bond opened.", "energy_from_the_same_zero_eV": {"r²SCAN+rVV10": -1.11, "rev-vdW-DF2": -0.98, "RPBE-D3": -0.95, "HSE06-D3": -1.18, "ωB97M-V": -1.02}}, "log10_of_the_desorption_rate_per_s": {"about": "Only an estimate, which takes the binding energy for the barrier. Its prefactor of 1e15 per second is assumed, and could be off by two or three powers of ten. Each 0.1 eV of error in the energy is about another, and r²SCAN+rVV10 mostly binds too strongly, so the true rate is probably higher, and may lie outside the range. A reaction may come first.", "150 °C": {"r²SCAN+rVV10": 9, "range_over_the_functionals": [7, 9]}, "300 °C": {"r²SCAN+rVV10": 10, "range_over_the_functionals": [9, 11]}}, "in_r²SCAN+rVV10": {"geometry": {"about": "A bond here is a distance within 0.4 Å of the sum of two covalent radii, or 0.3 Å with H, and a partial one within about 0.7 Å.", "binding": "Its H is near enough to the surface's Al for a long or partial bond.", "bonds_to_the_surface": {"adsorbate H (which had bonds to 1 Si) to surface Al (which had bonds to 3 O)": {"ang": [1.88], "bond_index_ICOBI": [0.19]}}, "height_of_its_lowest_Si_over_the_outermost_Al_and_O_ang": 2.84, "its_most_changed_bonds_free_and_adsorbed_ang": {"Si–H": [[1.481, 1.523], [1.481, 1.471], [1.481, 1.472], [1.481, 1.483]]}, "largest_move_in_the_slab_but_for_H_ang": {"Al": 0.2}, "shortest_distance_to_its_periodic_images_ang": 10.12}, "parts_of_the_energy_eV": {"straining_the_slab": 0.1, "straining_the_adsorbate": 0.07, "joining_the_two_in_those_shapes": -0.71}, "rVV10's_term_within_the_whole_eV": -0.17, "bader_charges_e": {"net_on_the_adsorbate's_atoms": 0.0, "at_its_closest_bonds_before_and_after": {"adsorbate H (which had bonds to 1 Si)": [-0.69, -0.77], "surface Al (which had bonds to 3 O)": [2.55, 2.55]}}, "dipole_of_the_free_adsorbate_debye": 0.0, "shift_of_the_vacuum_level_on_adsorption_eV": -0.25, "vibrations": {"about": "Harmonic and unscaled. The slab is fixed. Modes against the surface are rough, and those under 100 cm⁻¹ aren't listed.", "free_per_cm": [2243, 2243, 2242, 2233, 977, 977, 908, 907, 907], "adsorbed_per_cm": [2307, 2283, 2226, 2055, 1152, 952, 917, 871, 865, 481, 281, 149, 142], "change_of_zero_point_energy_on_adsorption_eV": 0.07}, "structure": {"about": "In Å, from the slab's nearest atom, with z along the outward normal.", "cell_ang": [[12.576, 0.0, 0.0], [-6.288, 10.891, 0.0], [0.0, 0.0, 24.0]], "adsorbate": ["Si 1.41 -0.58 2.54", "H 1.59 -1.99 2.18", "H 0.15 -0.05 1.88", "H 2.54 0.31 2.19", "H 1.04 -0.43 3.97"], "nearest_atoms_of_the_slab": ["Al 0.00 0.00 0.00", "O 1.56 -0.59 -0.34", "O -0.27 1.64 -0.34", "O -1.28 -1.06 -0.34", "O 0.63 -3.01 -0.33", "O 4.21 0.10 -0.34", "O 3.19 -2.62 -0.33", "O 2.30 2.03 -0.33", "Al 2.69 0.51 -1.21", "Al 4.50 -1.56 -0.25", "Al 0.90 -4.67 -0.23", "Al 1.79 -2.07 -1.49", "Al 3.60 3.11 -0.22"]}}, "orbital_levels_from_the_vacuum_eV": {"about": "A thin slab's edges differ from a thick crystal's, and may be those of either face. An empty level within 1.2 eV of the vacuum is left out.", "r²SCAN+rVV10": {"clean_slab_over_the_whole_zone": {"highest_filled": -6.63, "lowest_empty": -1.29}, "free_adsorbate": {"highest_filled": -8.83}, "with_the_adsorbate_on_the_mesh": {"highest_filled": -6.4, "shares_of_those_on_the_adsorbate": [0.0]}}, "HSE06": {"clean_slab_over_the_whole_zone": {"highest_filled": -7.37}, "free_adsorbate": {"highest_filled": -9.45}, "with_the_adsorbate_on_the_mesh": {"highest_filled": -7.12, "shares_of_those_on_the_adsorbate": [0.0]}}}, "runs_below": "They are those on the slab with its adsorbate, and any that ran out of memory. The references' had like inputs, and are left out with their warnings. The first steps were stopped after six on purpose, which the DFT code can call a failure.", "run_times": ["relaxations with a learned potential, and not DFT, 2 runs (145 atoms): 1 to 9 s each on one shared H100.", "anneals by molecular dynamics, and relaxations with a learned potential, and not DFT (145 atoms): 16 s on one shared H100.", "search for poses with the learned potential PET-MAD-S 1.6.0 and D3 (145 atoms): 612 s on 16 vCPUs (Intel Xeon).", "r²SCAN+rVV10 first steps from several poses in the DFT code, 3 runs (145 atoms): 86 to 245 s each on 8 vCPUs (AMD EPYC).", "r²SCAN+rVV10 relaxation, 3 runs (145 atoms): 44 to 55 s each on 8 vCPUs (AMD EPYC).", "r²SCAN+rVV10 forces at displaced structures, for vibrations, in the DFT code (145 atoms): 524 s on 8 vCPUs (AMD EPYC).", "r²SCAN+rVV10 single point, 2 runs (145 atoms): 63 to 119 s each on 8 vCPUs (AMD EPYC).", "rev-vdW-DF2 and RPBE single points, 2 runs (145 atoms): 21 to 22 s each on 8 vCPUs (AMD EPYC).", "HSE06 single point (145 atoms): 17 s on one H200.", "ωB97M-V single point, 2 runs (145 atoms): 18 to 25 s each on one H200.", "HSE06 single point (145 atoms): 14 s on one H100."]}